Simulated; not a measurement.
{"formula": "V4Co5As5", "space_group": "I-4", "property": "large polarons", "method": {"name": "r²SCAN, by Fröhlich's model and Feynman's solution of it, from the band masses, the Born charges and the vibrations at Γ", "program": "dft", "known_error": "In our tests on six simple semiconductors and halides, the electrons' coupling lay within 20% of the value that follows from measurements in five (listed by Devreese, arXiv:cond-mat/0004497) and was half of it in CuCl (whose measured phonon we took from memory), and holes, edges of d or f bands and compounds of Pb, Bi or Po weren't tested."}, "notes": ["Spin–orbit coupling is left out. Where an edge is made of the levels of As, other than s levels, it can change that carrier's mass severalfold, and the other values change with the mass.", "Masses are in electron masses, at the polar phonons' energy from each band edge, and α is the Fröhlich coupling. The model leaves out short-range forces, which can trap a carrier whatever its α.", "Here k is in the reciprocal vectors of the cell that is given."], "caution": "Some of these results are doubtful; see the notes after them.", "structure": {"cell": {"a": 8.567, "c": 5.46}, "sites": [["V", "8g", 0.0986, 0.201, 0.2541], ["Co", "2a", 0, 0, 0], ["Co", "8g", 0.1066, 0.7109, 0.4824], ["As", "2c", 0, 0.5, 0.25], ["As", "8g", 0.0922, 0.2115, 0.7551]], "relaxed_in": "r²SCAN", "starting_structure": "a calculated one from the Open Quantum Materials Database"}, "values": {"electron_frohlich_coupling": 0.256, "electron_polaron_binding_meV": 12, "electron_polaron_mass_m_e": 1.1, "hole_frohlich_coupling": null, "hole_polaron_binding_meV": null, "hole_polaron_mass_m_e": null, "mean_longitudinal_polar_phonon_meV": 46}, "ground_state": {"method": "r²SCAN", "program": "dft", "energy_above_hull_meV_per_atom": 0, "magnetic_order": "none"}, "notes_on_the_results": {"notes": ["ε∞ is 22.76 and ε₀ is 33.5, and 1/ε∞ − 1/ε₀, as a mean over directions, is 0.0140. The longitudinal polar modes that screen most lie at about 47 meV.", "Electrons, at the zone-boundary point k = (0.5, 0.5, 0): the conductivity mass is 1.0, and α uses ⟨√m⟩² = 1.1. Summed over the polar modes, α is 0.26, and with a mean phonon of 46 meV the length √(ħ/2mω) is 8.7 Å. The polaron is bound by 11.7 meV, and its mass is 1.1. With the band's anisotropy, the coupling is taken to add to the polaron's mass as α = 0.28 would in a round band. By direction and band, the masses run from about 0.64 to 2.5 or more, so one mass stands for them only roughly. Another valley at the zone-boundary point k = (1, 0, 0), 0.08 eV further from the gap, is left out.", "Holes, at a point near k = (0, 0, 0.58): the conductivity mass is 2.8, and α uses ⟨√m⟩² = 4.1. Summed over the polar modes, α is 0.49, and with a mean phonon of 46 meV the length √(ħ/2mω) is 4.5 Å. The polaron is bound by 22.6 meV, and its mass is 3.1. With the band's anisotropy, the coupling is taken to add to the polaron's mass as α = 0.63 would in a round band. By direction and band, the masses run from about 1.4 to 13 or more, so one mass stands for them only roughly. So heavy a carrier, with so short a length, may really be a small polaron, which this model doesn't describe. None of these numbers for the holes counts as a value, since in r²SCAN another valley at a point near k = (0.05, 0.44, 0.52), or a flat stretch of the band, lies within 0.05 eV of their edge, and the model leaves that out.", "With so narrow a calculated gap, ε∞ and a light band's mass can be far off, and the polarons' values with them.", "The remaining notes are on the crystal's structure and ground state.", "At its size, the gap in r²SCAN is typically 20 to 40% too narrow, by our tests, and can be under half the real one."]}, "run_times": {"this_property": ["r²SCAN DFPT Γ-point phonons, permittivity and Born charges with their ground state (14 atoms, 108 k-points, further k-points of its own for the field's response): 2.3 min on 16 vCPUs (Intel Xeon).", "r²SCAN single point with band energies, 2 runs (14 atoms, 108 k-points): 18 s (bands at 99 k-points) and 26 s (bands at 91 k-points) on 16 vCPUs.", "r²SCAN single point with band energies, 5 runs (14 atoms, 108 k-points): from 17 s to 30 s (both of those: bands at 3 k-points) on 4 vCPUs (Intel Xeon), summing to 2.1 min.", "Together these used 56 vCPU-minutes."]}}